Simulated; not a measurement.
{"material": "amorphous SiO₂/largely crystalline HfO₂ with an oxide layer of 75% Al and 25% Y", "family": "dipole layers between amorphous silica and largely crystalline hafnia", "design": {"dopant": "Al", "codopant": "Y", "share": 25}, "added_cations_1e14_per_cm2": {"Al": 5.44, "Y": 1.81}, "method": "Learned potentials made this structure. NEP89 quenched the two films, and PET-MAD relaxed them, and then, with every mass set to 25 u, melted the middle of the stack at 5000 K, held it at 3200 K for 4.5 ps, cooled it to 1400 K in 9 ps and then to 100 K, and relaxed it. r²SCAN at 500 eV (PAW, Γ point, dipole correction) then relaxed it for up to 12 steps, towards 0.12 eV/Å. Atoms tagged 0 stayed where the potentials put them, and those tagged 2 moved as one body. The undoped stacks' and crystalline oxides' values were calculated beforehand in the DFT code, with the same PAW files. A threshold shift is the vacuum step of a blank, which is the same stack with a layer of HfO₂, less this stack's.", "check_against_measurements": "This method missed its check: for six elements, differences between mean shifts were 0.32 V off, where 0.25 was allowed and predicting no change gives 0.44. That supports a large change's direction, and not its size. The other quantities are unchecked. Measured with Al alone, in other stacks: +40 mV for each 10¹⁴/cm² (Suarez-Segovia et al., IEEE Electron Device Letters), and +0.12 V for 0.56 nm of its oxide (Zheng et al., IEEE Transactions on Electron Devices, 2022). Measured with Y alone, in other stacks: −0.14 V for 0.1 nm of its oxide, and −0.22 V for 0.7 nm (Zheng et al., IEEE Transactions on Electron Devices, 2022).", "limits": "There is no silicon channel, gate metal or fixed charge, and the layer was put at the interface by hand. The potentials have no explicit long-range electrostatics. PET-MAD's energies favour large dipoles more than r²SCAN's do, so it probably exaggerates differences between layers. The slab's free faces can set its gap. The melt's height is fixed by an assumed volume for each oxide, which the added thickness mostly repeats.", "note": "This is one small glass. Its step scatters from glass to glass by 0.6 to 1.2 V, depending on the layer, so only the mean of many is a prediction. A state's shares are as the DFT code divides it among the atoms, and another division would give other shares.", "zero_of_the_shifts": "The blank only adds HfO₂ to HfO₂, which should shift nothing, yet its vacuum step lies 0.26 ± 0.05 V from that of the stack with no layer, for an unknown cause. So the zero of these shifts is unsure by about that much, and those from the blank were mostly more negative than the measured ones. This layer's mean shift is negative from the blank and positive from the stack with no layer, so the calculation doesn't show which way it moves a threshold.", "threshold_shift_of_all_cells_V": {"mean": -0.074, "standard_error": 0.081, "cells": 128, "mean_from_the_stack_with_no_layer": 0.19}, "r2SCAN": {"vacuum_step_hafnia_less_silica_eV": -1.718, "slab_gap_eV": 4.179, "highest_filled_state_shares": {"O": 0.95, "Si": 0.02, "Hf": 0.0, "Al": 0.01, "Y": 0.02}, "lowest_empty_state_shares": {"O": 0.42, "Si": 0.0, "Hf": 0.56, "Al": 0.01, "Y": 0.01}, "threshold_shift_V": 0.29, "largest_force_left_eV_per_angstrom": 0.089, "dopants": {"Al": {"effective_coordination_number": 4.07, "oxygen_bond_angstrom": 1.775, "share_of_its_oxygens_on_Si": 0.38, "share_of_its_oxygens_on_Hf": 0.67}, "Y": {"effective_coordination_number": 5.19, "oxygen_bond_angstrom": 2.245, "share_of_its_oxygens_on_Si": 0.27, "share_of_its_oxygens_on_Hf": 0.64}}, "Si_O_Si_bridges": 43, "oxygens_on_one_Si": 10, "O_O_bonds": 0}, "structure_from_the_learned_potentials": {"cell_angstrom": [10.5, 10.5, 29.0], "elements": "O Si Si Si O O O Si O O O Si Si O Si O Si Si Si O Si O O Si O O O Si Si O O O O O Si O O Si O O Si O O O O Si O O Si O O O O Si O Si O O O Si Si O O Si O O O O O O O O O O O O O O O Hf O O O Hf O O O Hf O O Hf O Hf O O O O Hf O O O Hf O O Hf O O Hf Hf Hf O O O Hf O Hf O O O O O Hf Hf Hf Hf O O O Hf Hf O O Hf O O O Hf Hf Hf O Hf O O O Al O O Al O O Al O O Y O Al O O Y Al O O O Al", "tags": "00111100000110111001000110100110001110100111110011010100111110001101111012212111111212121221211121122221122121122121221212122111122212221121222111111111111111111111", "positions_angstrom": [[3.377, 3.662, 6.064], [4.443, 4.417, 7.048], [7.13, 6.537, 9.202], [6.954, 4.011, 10.786], [7.158, 6.864, 12.507], [1.93, 3.44, 14.88], [4.053, 10.207, 8.513], [3.452, 9.07, 7.51], [10.32, 10.194, 5.878], [0.429, 7.787, 7.161], [9.6, 4.135, 7.376], [6.506, 10.086, 11.882], [4.499, 0.215, 9.941], [0.727, 4.237, 5.42], [5.902, 4.667, 15.674], [4.996, 1.695, 9.545], [0.757, 7.932, 11.655], [1.226, 7.245, 8.509], [0.24, 4.218, 8.494], [3.199, 2.27, 17.334], [5.361, 7.169, 6.992], [0.87, 9.965, 8.333], [9.397, 2.346, 5.387], [8.26, 7.687, 11.679], [0.937, 1.298, 10.045], [4.699, 8.564, 6.606], [9.445, 2.057, 11.633], [9.644, 3.925, 5.789], [10.428, 0.563, 9.008], [1.888, 7.096, 12.458], [8.986, 0.354, 9.745], [4.219, 6.012, 6.925], [7.773, 5.666, 8.02], [6.551, 6.678, 6.0], [2.167, 1.58, 11.028], [4.634, 6.728, 13.427], [10.281, 3.967, 10.053], [0.819, 9.331, 6.832], [5.415, 3.576, 11.138], [2.749, 7.837, 8.348], [1.814, 3.294, 6.267], [8.132, 7.44, 10.065], [5.619, 9.739, 10.554], [7.074, 1.076, 11.625], [6.54, 5.246, 14.329], [0.952, 2.73, 13.715], [6.019, 4.172, 6.655], [0.948, 5.666, 8.606], [8.271, 1.506, 10.658], [7.642, 2.811, 9.868], [9.992, 1.498, 7.754], [9.77, 7.343, 12.115], [1.41, 1.772, 5.856], [4.378, 3.131, 9.943], [2.364, 9.515, 6.382], [7.235, 5.285, 6.51], [5.569, 10.089, 13.138], [1.746, 1.782, 12.614], [0.802, 7.776, 10.014], [9.69, 3.652, 11.553], [6.185, 6.779, 13.798], [4.112, 3.984, 8.573], [5.928, 7.349, 8.52], [10.37, 1.303, 6.173], [6.533, 5.405, 10.142], [0.18, 3.883, 12.855], [1.483, 3.366, 7.865], [7.864, 9.224, 11.966], [3.25, 0.37, 10.995], [8.223, 4.34, 11.796], [2.907, 2.96, 10.617], [8.346, 4.826, 5.394], [10.334, 1.216, 17.96], [3.381, 5.266, 21.796], [10.38, 0.015, 21.792], [8.556, 1.01, 20.017], [6.879, 7.794, 21.605], [5.163, 1.148, 20.027], [5.083, 3.186, 15.515], [3.398, 2.009, 19.273], [4.851, 6.648, 19.974], [4.64, 3.748, 19.549], [2.364, 6.47, 15.279], [10.38, 3.792, 23.181], [0.984, 10.122, 16.184], [8.629, 2.499, 23.553], [10.337, 3.686, 17.301], [1.63, 1.129, 22.075], [9.646, 5.372, 15.516], [5.129, 7.751, 23.561], [3.381, 3.791, 23.178], [7.424, 7.947, 17.403], [5.132, 1.128, 22.075], [3.32, 10.417, 18.577], [1.699, 6.33, 20.028], [6.578, 2.235, 18.3], [3.379, 2.54, 21.592], [9.668, 0.566, 16.164], [5.768, 0.007, 15.758], [1.634, 4.939, 23.612], [3.38, 0.013, 21.789], [8.63, 6.384, 22.092], [1.629, 2.498, 23.546], [8.804, 3.736, 19.641], [3.734, 8.645, 19.543], [8.63, 10.195, 23.609], [10.381, 5.268, 21.8], [6.84, 7.262, 19.238], [10.379, 9.048, 23.188], [1.277, 10.265, 18.27], [5.816, 9.104, 19.351], [5.13, 2.497, 23.547], [10.373, 2.544, 21.594], [1.032, 5.067, 16.372], [5.131, 4.938, 23.611], [0.12, 7.505, 19.434], [10.371, 7.795, 21.606], [8.627, 7.752, 23.567], [3.29, 8.921, 14.354], [6.879, 2.542, 21.593], [7.168, 4.07, 16.514], [8.63, 1.132, 22.078], [6.895, 0.366, 19.26], [5.132, 6.38, 22.089], [6.882, 3.791, 23.18], [10.106, 8.933, 18.114], [6.757, 5.388, 18.758], [0.344, 6.483, 17.619], [6.62, 1.844, 16.388], [3.38, 9.047, 23.184], [6.882, 5.267, 21.797], [1.631, 10.194, 23.606], [10.49, 2.753, 19.341], [5.129, 10.194, 23.607], [1.627, 7.752, 23.559], [8.632, 4.94, 23.613], [6.835, 3.726, 19.678], [3.248, 5.178, 19.397], [6.88, 9.046, 23.187], [1.512, 1.207, 19.878], [1.63, 6.381, 22.089], [6.881, 0.014, 21.792], [3.378, 7.792, 21.604], [8.706, 6.909, 19.93], [8.904, 3.92, 16.234], [6.555, 7.918, 14.901], [2.767, 5.131, 17.452], [7.022, 9.191, 16.073], [1.638, 8.882, 19.7], [0.83, 9.454, 12.188], [3.362, 2.489, 15.627], [5.078, 5.805, 16.386], [8.757, 9.43, 15.432], [9.324, 7.52, 16.387], [3.532, 7.678, 17.882], [3.03, 7.253, 13.747], [3.428, 1.032, 14.68], [7.622, 0.189, 17.303], [1.604, 10.289, 13.974], [4.546, 10.165, 14.492], [1.871, 3.649, 19.48], [0.162, 1.561, 14.539], [8.468, 2.214, 15.693], [3.545, 6.519, 16.609]]}, "structure_after_r2SCAN": {"cell_angstrom": [10.5, 10.5, 29.0], "elements": "O Si Si Si O O O Si O O O Si Si O Si O Si Si Si O Si O O Si O O O Si Si O O O O O Si O O Si O O Si O O O O Si O O Si O O O O Si O Si O O O Si Si O O Si O O O O O O O O O O O O O O O Hf O O O Hf O O O Hf O O Hf O Hf O O O O Hf O O O Hf O O Hf O O Hf Hf Hf O O O Hf O Hf O O O O O Hf Hf Hf Hf O O O Hf Hf O O Hf O O O Hf Hf Hf O Hf O O O Al O O Al O O Al O O Y O Al O O Y Al O O O Al", "tags": "00111100000110111001000110100110001110100111110011010100111110001101111012212111111212121221211121122221122121122121221212122111122212221121222111111111111111111111", "positions_angstrom": [[3.377, 3.662, 6.064], [4.443, 4.417, 7.048], [7.104, 6.512, 9.192], [6.921, 3.98, 10.751], [7.043, 6.761, 12.416], [1.82, 3.288, 14.789], [4.053, 10.207, 8.513], [3.452, 9.07, 7.51], [10.32, 10.194, 5.878], [0.429, 7.787, 7.161], [9.6, 4.135, 7.376], [6.473, 10.051, 11.872], [4.486, 0.206, 9.94], [0.727, 4.237, 5.42], [5.738, 4.461, 15.508], [4.969, 1.691, 9.558], [0.632, 7.866, 11.582], [1.226, 7.245, 8.509], [0.24, 4.218, 8.494], [3.03, 2.027, 17.173], [5.361, 7.169, 6.992], [0.87, 9.965, 8.333], [9.397, 2.346, 5.387], [8.173, 7.621, 11.671], [0.925, 1.326, 10.017], [4.699, 8.564, 6.606], [9.402, 2.038, 11.592], [9.644, 3.925, 5.789], [10.428, 0.563, 9.008], [1.768, 7.0, 12.318], [8.976, 0.325, 9.726], [4.219, 6.012, 6.925], [7.773, 5.666, 8.02], [6.551, 6.678, 6.0], [2.157, 1.567, 10.994], [4.486, 6.56, 13.237], [10.256, 3.961, 10.04], [0.819, 9.331, 6.832], [5.394, 3.557, 11.152], [2.749, 7.837, 8.348], [1.814, 3.294, 6.267], [8.089, 7.418, 10.058], [5.596, 9.712, 10.54], [7.065, 1.027, 11.611], [6.364, 5.062, 14.164], [0.836, 2.606, 13.631], [6.019, 4.172, 6.655], [0.948, 5.666, 8.606], [8.238, 1.471, 10.619], [7.596, 2.771, 9.836], [9.992, 1.498, 7.754], [9.676, 7.247, 12.096], [1.41, 1.772, 5.856], [4.359, 3.134, 9.946], [2.364, 9.515, 6.382], [7.235, 5.285, 6.51], [5.518, 10.076, 13.114], [1.667, 1.7, 12.55], [0.692, 7.778, 9.955], [9.643, 3.633, 11.516], [6.021, 6.606, 13.66], [4.112, 3.984, 8.573], [5.928, 7.349, 8.52], [10.37, 1.303, 6.173], [6.485, 5.356, 10.086], [0.124, 3.827, 12.823], [1.483, 3.366, 7.865], [7.8, 9.153, 12.003], [3.222, 0.344, 10.975], [8.179, 4.312, 11.763], [2.895, 2.954, 10.627], [8.346, 4.826, 5.394], [10.146, 0.96, 17.752], [3.156, 4.942, 21.578], [10.155, -0.309, 21.575], [8.324, 0.661, 19.805], [6.655, 7.469, 21.388], [4.958, 0.843, 19.814], [4.916, 2.993, 15.351], [3.196, 1.706, 19.088], [4.628, 6.35, 19.76], [4.43, 3.456, 19.372], [2.194, 6.276, 15.088], [10.156, 3.468, 22.964], [0.766, 9.846, 15.983], [8.404, 2.174, 23.335], [10.162, 3.461, 17.105], [1.405, 0.804, 21.858], [9.452, 5.145, 15.317], [4.904, 7.426, 23.343], [3.156, 3.466, 22.961], [7.254, 7.724, 17.247], [4.907, 0.803, 21.858], [3.099, 10.128, 18.378], [1.474, 6.029, 19.812], [6.352, 1.962, 18.091], [3.154, 2.215, 21.374], [9.471, 0.342, 15.965], [5.545, -0.234, 15.722], [1.409, 4.614, 23.395], [3.155, -0.312, 21.572], [8.405, 6.06, 21.875], [1.405, 2.174, 23.328], [8.58, 3.402, 19.427], [3.515, 8.358, 19.348], [8.406, 9.871, 23.392], [10.156, 4.944, 21.582], [6.632, 6.97, 19.036], [10.154, 8.723, 22.97], [1.061, 9.975, 18.074], [5.592, 8.807, 19.142], [4.905, 2.173, 23.33], [10.148, 2.219, 21.377], [0.841, 4.853, 16.159], [4.906, 4.613, 23.393], [-0.093, 7.235, 19.222], [10.146, 7.47, 21.389], [8.403, 7.428, 23.35], [3.169, 8.754, 14.207], [6.654, 2.217, 21.375], [7.003, 3.846, 16.333], [8.405, 0.807, 21.86], [6.676, 0.067, 19.015], [4.908, 6.055, 21.871], [6.657, 3.466, 22.963], [9.881, 8.682, 17.937], [6.545, 5.097, 18.566], [0.16, 6.275, 17.397], [6.435, 1.629, 16.19], [3.156, 8.722, 22.967], [6.657, 4.942, 21.58], [1.407, 9.869, 23.389], [10.296, 2.477, 19.126], [4.904, 9.869, 23.39], [1.403, 7.427, 23.342], [8.407, 4.615, 23.396], [6.608, 3.435, 19.484], [3.033, 4.878, 19.192], [6.656, 8.721, 22.969], [1.29, 0.909, 19.677], [1.406, 6.056, 21.872], [6.656, -0.311, 21.575], [3.153, 7.467, 21.386], [8.494, 6.608, 19.716], [8.732, 3.688, 16.035], [6.356, 7.719, 14.784], [2.566, 4.873, 17.244], [6.85, 8.985, 15.936], [1.424, 8.591, 19.511], [0.684, 9.386, 12.096], [3.219, 2.316, 15.492], [4.897, 5.583, 16.229], [8.558, 9.201, 15.237], [9.126, 7.293, 16.172], [3.292, 7.426, 17.686], [2.898, 7.094, 13.603], [3.297, 0.863, 14.552], [7.489, -0.027, 17.09], [1.491, 10.159, 13.868], [4.401, 9.994, 14.393], [1.671, 3.356, 19.292], [0.043, 1.434, 14.435], [8.286, 1.992, 15.512], [3.347, 6.267, 16.429]]}, "run_times": ["melt and quench of 2 cells with the learned potential PET-MAD, 64 runs (164 atoms): 2,008 to 5,995 s each on 4 vCPUs (AMD EPYC, Intel Xeon).", "r²SCAN relaxation, 128 runs (164 atoms): 88 to 833 s each on 16 vCPUs (AMD EPYC, Intel Xeon).", "HSE06 single point, 4 runs (164 atoms): 411 to 614 s each on 16 vCPUs (AMD EPYC)."]}